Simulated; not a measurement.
{"formula": "TiCo4Ge6", "space_group": "I-42m", "property": "electric field gradients and quadrupole couplings", "method": {"name": "r²SCAN", "program": "dft", "known_error": "In our tests on 74 crystals, 83 quadrupole couplings of various elements lay typically 10% from the measured ones, and within 25% four times in five, though small ones can be far off."}, "notes": ["The gradients are for atoms at rest. Vzz is the tensor's principal value of largest size. A coupling is the size of eQVzz/h, for the isotope's tabulated quadrupole moment Q (Stone, IAEA, INDC(NDS)-0833, 2021). A site's number counts its element's sites in the structure's order.", "The remaining notes are on the crystal's structure and ground state.", "r²SCAN puts the magnetic metals Cr, Fe and Co too low in energy beside many of their compounds, so one that has been made can seem unstable, most of all where that element is among its competing phases."], "caution": "Some of these results are doubtful; see the notes after them.", "structure": {"cell": {"a": 6.096, "c": 8.495}, "sites": [["Ti", "2a", 0, 0, 0], ["Co", "8i", 0.1877, 0.1877, 0.4271], ["Ge", "4c", 0, 0.5, 0], ["Ge", "8i", 0.1554, 0.1554, 0.7123]], "relaxed_in": "r²SCAN", "starting_structure": "a calculated one from the Alexandria database"}, "values": {"sites": {"Ti": {"Vzz_1e21_V_per_m2": 1.51, "asymmetry": 0.0, "isotope": "49Ti", "quadrupole_coupling_size_MHz": 9.03, "highest_NQR_line_MHz": 1.93}, "Co": {"Vzz_1e21_V_per_m2": -2.66, "asymmetry": 0.33, "Vzz_axis": "at 69° to its shortest bond (to Ge)", "isotope": "59Co", "quadrupole_coupling_size_MHz": 27.0, "highest_NQR_line_MHz": 5.73}, "Ge1": {"Vzz_1e21_V_per_m2": 20.3, "asymmetry": 0.37, "isotope": "73Ge", "quadrupole_coupling_size_MHz": 96.1, "highest_NQR_line_MHz": 15.8}, "Ge2": {"Vzz_1e21_V_per_m2": -14.9, "asymmetry": 0.06, "isotope": "73Ge", "quadrupole_coupling_size_MHz": 70.4, "highest_NQR_line_MHz": 11.7}}}, "ground_state": {"method": "r²SCAN", "program": "dft", "energy_above_hull_meV_per_atom": 107, "magnetic_order": "none"}, "notes_on_the_results": {"notes": ["By Löwdin's projections, Co's d orbitals hold 8.06 electrons, and dxy + dx²−y² − (dxz + dyz)/2 − dz² is −0.14, with z along the axis of Vzz. These counts move charge from anions to cations, so they compare only between sites with like neighbours, and to about 0.03 electron. A positive imbalance makes Vzz more positive, but uneven p orbitals, which aren't counted, often outweigh it.", "At Ti, Ge1 and Ge2, a coarser mesh of k-points may change the gradient by up to a quarter, or by 0.04 × 10²¹ V/m² where it is small."]}, "run_times": {"this_property": ["r²SCAN single point with electric field gradients (11 atoms, 11×11×11 k-mesh): 32 s on 16 vCPUs (Intel Xeon).", "r²SCAN single point with electric field gradients (11 atoms, 8×8×8 k-mesh): 80 s on 4 vCPUs (Intel Xeon).", "r²SCAN single point (11 atoms, 8×8×8 k-mesh): 73 s on 4 vCPUs (Intel Xeon).", "Together these used 19 vCPU-minutes."]}}